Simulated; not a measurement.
{"film": "amorphous In–Ga oxide (In:Ga = 1:2)", "atoms_in_a_cell": {"In": 24, "Ga": 48, "O": 108}, "method": "Plane-wave PAW calculations in our DFT code, on periodic amorphous cells of about 72 metal atoms, which a learned potential quenched and r²SCAN relaxed. The other methods are single points there, and the nuclei are at rest. DD-PBE0 has 1/ε∞ of exact exchange, and HISS is a double range-separated hybrid. DD-RSH-CAM has Thomas and Fermi's range here, counting the d shells, which isn't fitted to ε(q) as the published method's is. In the gaps that share is 0.284 and that range 1.29 Å⁻¹, while for ε∞ DD-PBE0's share is 1.11 over r²SCAN's ε∞ of the cell. The structures are from the one k-point (¼, ¼, ¼), and the levels and masses from a 2×2×2 mesh that includes Γ. Permittivities are by perturbation theory, with the field on a shifted 2×2×2 mesh. The middle of the smooth cutoff is at 540 eV, or 510 in the hybrids and 570 in TASK, and the ageing's trials were at 330.", "film's_making": "The film is modelled by 8 cubic, periodic and stoichiometric cells of 180 atoms, with no surface and no hydrogen of their own. A learned potential cooled each from a melt, at 10 K/ps from 1,900 to 700 K, at no pressure. r²SCAN relaxed the cells to zero pressure, though a cube keeps a shear stress of about 1 GPa, and aged them: it put a vacancy (neutral, and +2) or a proton at each O, or a hydride beside each metal atom, relaxed, undid that and relaxed again, and kept any form that was over 0.04 eV lower with no O–O or metal–metal bond. A wider search can still find lower ones. A sputtered or ALD film isn't made so, and its structure may differ.", "definitions": "The gap is from the highest filled level to the lowest empty one. The former is a localised tail state, so it isn't a Tauc gap. An edge's zero is the electrostatic potential within 0.5 Å of the O nuclei, less the free atom's, as a mean. It depends on the PAW datasets, so only changes between films in one method mean anything. Those aren't band offsets, since the zero moves with O's neighbours, as a core level does. The mass is the mean of three at the conduction band's minimum, with no carriers. The ions' part is harmonic and at fixed strain, and one soft mode can raise it greatly, so a film's is its cells' median. A metal atom is bonded to each O within 2.65 Å for In, 2.4 for Ga and 2.5 for Zn. The number of atoms that a state is spread over is the inverse of the sum of their shares' squares. Bragg strength is the mean of the three largest |⟨exp(ik·r)⟩|², and crystal-like atoms are counted by Steinhardt's q₆, each for the more ordered of the cations and the anions. A cell that passed 0.35 or 25% was dropped.", "known_errors": "In one cell of InGaZnO₄, Γ alone gave gaps within 0.05 eV (1.1%) of this mesh's in r²SCAN, TASK, HSE06, PBE0, DD-RSH-CAM and G₀W₀, and finer meshes raised r²SCAN's ε∞ by 0.4%. G₀W₀'s gap there, at Γ, was 21% wider from HSE06 than from r²SCAN. Before any ageing, eight cells of InGaZnO₄ that were three times as large had mean gaps at Γ 11 ± 4% narrower in r²SCAN and 7 ± 2% in HSE06 than eight of this size (with standard errors). So the gap isn't converged in size, probably since a larger cell holds a deeper tail state. In r²SCAN those cells were 1.3 ± 0.8% denser, and their mean bonds 0.1 to 0.2% longer. For ten cells drawn at random across the films, r²SCAN in VASP (at 600 eV, with its own PAW datasets) gave gaps at Γ 1.2 to 2.7% narrower than our DFT code's, and pressures of 0.8 to 1.1 GPa, which our DFT code's stiffnesses turn into 0.8 to 1.2% more volume. With harder datasets, at 750 eV and Γ alone, one of them had −0.6 GPa.", "lab_check": "Against measured films, r²SCAN's densities of InGaZnO₄, In₂O₃ and Ga₂O₃ were 2.3% off and the peaks of six bond lengths 0.9% (root mean squares), within our bars of 5 and 2%. Ten measured gaps, of eight compositions from In:Ga:Zn 1:0:1 to Ga₂O₃, were compared with the nearest of ours. On average HSE06's were 21% too narrow, which misses our bar of 15%, r²SCAN's 56%, TASK's 25% and those of G₀W₀ on r²SCAN 6%, while HISS's were 8% too wide, DD-PBE0's 9% and DD-RSH-CAM's 34%. A measured gap is an extrapolated onset, which leaves out the tail states that set these. HSE06's changes with composition were off by 18% of the measured changes (0.14 eV), within our bar of 50%. With no bar set, for InGaZnO₄ and Ga₂O₃ the root of DD-PBE0's ε∞ was 3 to 5% under the refractive index at 620 to 980 nm, and that ε∞ with the ions' part was 1 and 10% over the static permittivity. The masses and edges weren't checked.", "cell": 1, "structure_in_r²SCAN": {"cube's_side_Å": 13.0232, "positions_Å": ["In 3.529 4.807 1.177", "In 8.977 7.813 9.809", "In 1.682 12.525 6.449", "In 5.863 7.587 1.692", "In 5.349 1.276 6.214", "In 6.528 0.119 12.986", "In 0.372 7.774 8.605", "In 12.246 2.003 4.941", "In 12.740 0.420 13.022", "In 2.216 8.426 1.077", "In 1.168 10.467 11.347", "In 1.707 6.237 11.497", "In 3.911 4.220 8.793", "In 0.619 11.148 3.023", "In 10.138 12.966 2.714", "In 9.059 1.234 5.702", "In 10.179 5.235 0.004", "In 6.426 7.541 5.501", "In 1.708 5.049 3.903", "In 2.924 7.202 6.274", "In 8.202 11.016 5.594", "In 10.667 9.597 3.546", "In 3.302 2.239 12.004", "In 5.091 10.659 1.519", "Ga 2.712 12.259 0.678", "Ga 12.166 7.916 11.933", "Ga 3.317 9.169 3.971", "Ga 11.368 11.612 5.679", "Ga 10.135 1.934 12.844", "Ga 6.659 12.390 8.308", "Ga 7.298 3.982 6.579", "Ga 1.837 2.783 6.405", "Ga 4.633 4.420 5.782", "Ga 7.189 9.805 11.447", "Ga 9.424 5.958 6.507", "Ga 11.033 1.852 8.250", "Ga 5.441 6.661 8.791", "Ga 3.489 12.372 4.011", "Ga 0.243 8.601 5.178", "Ga 3.919 2.374 3.777", "Ga 3.573 9.312 8.867", "Ga 11.585 6.157 3.964", "Ga 10.605 8.894 7.101", "Ga 12.906 5.425 6.429", "Ga 0.330 3.393 12.245", "Ga 11.066 10.135 10.103", "Ga 11.322 10.629 0.453", "Ga 5.101 0.908 9.979", "Ga 0.840 4.195 9.241", "Ga 9.276 8.141 0.527", "Ga 1.721 0.603 10.269", "Ga 0.466 5.662 1.244", "Ga 12.654 12.098 8.622", "Ga 11.272 3.547 10.371", "Ga 6.238 5.045 3.483", "Ga 4.443 11.311 11.111", "Ga 8.164 1.633 10.216", "Ga 8.767 7.026 3.509", "Ga 4.643 8.040 11.602", "Ga 6.693 9.417 7.979", "Ga 5.063 10.996 6.059", "Ga 9.475 11.918 8.568", "Ga 7.368 6.318 12.154", "Ga 8.165 10.899 1.697", "Ga 11.990 2.933 2.019", "Ga 6.786 0.789 2.937", "Ga 9.339 12.126 12.116", "Ga 9.299 4.030 3.695", "Ga 7.481 3.471 0.970", "Ga 1.714 1.642 2.095", "Ga 8.573 4.560 9.658", "Ga 5.803 3.844 11.152", "O 9.662 11.254 10.469", "O 11.201 5.685 5.767", "O 6.993 4.439 12.501", "O 9.000 12.494 1.031", "O 7.842 10.946 7.924", "O 12.401 8.475 6.930", "O 5.694 11.954 9.923", "O 10.028 4.809 10.896", "O 11.630 11.042 2.195", "O 5.203 5.612 2.049", "O 7.325 3.287 10.046", "O 6.872 9.530 1.495", "O 6.688 9.621 5.916", "O 2.289 8.324 8.056", "O 11.105 1.325 1.303", "O 3.538 2.553 5.695", "O 2.308 10.453 0.056", "O 3.799 12.571 6.087", "O 9.646 12.370 6.487", "O 10.088 9.924 5.644", "O 10.760 2.965 3.505", "O 11.932 7.930 3.957", "O 0.778 1.328 6.181", "O 1.665 9.322 2.833", "O 0.507 2.247 0.673", "O 7.353 9.147 9.716", "O 6.581 12.182 1.975", "O 2.112 3.317 8.109", "O 4.177 6.024 7.583", "O 9.995 5.688 3.114", "O 9.776 7.417 7.836", "O 5.463 3.620 7.239", "O 0.543 3.894 5.566", "O 0.166 5.700 8.195", "O 6.942 6.935 3.370", "O 12.416 10.344 4.617", "O 12.463 9.688 12.419", "O 4.869 10.083 7.744", "O 11.315 0.041 4.441", "O 3.499 0.322 10.762", "O 10.833 7.221 12.985", "O 6.464 12.296 6.224", "O 5.496 0.828 8.214", "O 0.978 12.582 11.599", "O 0.480 7.177 0.165", "O 12.853 4.615 10.899", "O 0.571 7.853 10.644", "O 4.440 10.668 4.356", "O 5.323 5.305 10.028", "O 2.727 3.456 2.640", "O 2.329 5.110 9.952", "O 12.846 5.227 2.994", "O 1.287 12.933 8.655", "O 4.440 3.795 12.636", "O 7.330 2.147 6.225", "O 7.692 4.103 2.725", "O 12.324 3.032 8.886", "O 6.294 5.393 5.442", "O 2.956 1.117 0.672", "O 5.344 9.734 11.842", "O 12.814 10.625 9.744", "O 6.746 1.796 1.312", "O 0.242 2.237 3.157", "O 12.015 4.392 0.715", "O 1.789 11.791 4.543", "O 11.114 0.073 8.804", "O 7.572 11.427 12.221", "O 8.804 4.366 5.414", "O 4.621 12.041 12.844", "O 8.686 7.252 5.344", "O 4.418 7.885 4.913", "O 0.854 6.646 5.420", "O 9.037 0.959 11.766", "O 8.212 0.294 8.921", "O 8.965 11.057 3.460", "O 4.585 8.013 9.768", "O 9.313 3.381 0.569", "O 2.048 8.974 5.384", "O 4.171 8.775 2.080", "O 6.430 1.253 11.266", "O 12.767 11.701 6.860", "O 2.155 6.233 2.086", "O 10.927 8.344 10.427", "O 9.411 8.338 2.450", "O 8.434 4.927 7.819", "O 11.632 2.332 11.791", "O 3.018 10.436 10.226", "O 1.621 4.661 13.003", "O 10.539 10.311 8.299", "O 0.965 12.666 1.554", "O 9.772 2.622 9.422", "O 7.851 6.176 10.351", "O 11.221 12.159 12.462", "O 6.585 7.565 7.669", "O 8.469 0.921 3.708", "O 3.081 7.548 12.385", "O 8.217 8.322 11.966", "O 2.749 1.010 3.505", "O 5.783 7.077 12.656", "O 9.600 10.005 0.513", "O 4.502 2.733 10.219", "O 3.116 5.279 5.331", "O 8.461 6.369 0.648", "O 5.207 3.631 4.093", "O 5.297 0.909 4.020", "O 10.763 2.128 6.465", "O 1.458 2.332 10.973", "O 3.507 11.719 2.248"], "greatest_shear_stress_from_being_held_cubic_GPa": 1.7}, "network_in_r²SCAN": {"percent_of_atoms_by_their_number_of_bonds": {"In": {"4": 8, "5": 42, "6": 46, "7": 4}, "Ga": {"4": 38, "5": 54, "6": 8}, "O": {"3": 69, "4": 31}}, "bonds'_quartiles_Å": {"In–O": [2.102, 2.154, 2.226], "Ga–O": [1.857, 1.894, 1.962]}, "percent_of_linked_polyhedra_that_share": {"a corner": 77, "an edge": 23, "a face": 0}, "radius_of_a_cell's_widest_void_to_the_nuclei_Å": 2.4, "Bragg_strength": 0.14, "percent_of_crystal-like_atoms": 3, "mean_Bader_charges_e": {"In": 1.96, "Ga": 1.97, "O": -1.31}}, "edge_states_in_HSE06": {"highest_filled": {"atoms_that_it_is_spread_over": 5, "percent_on": {"In": 3, "Ga": 3, "O": 94}}, "lowest_empty": {"atoms_that_it_is_spread_over": 155, "percent_on": {"In": 23, "Ga": 24, "O": 53}}}, "warnings_on_these_values": ["permittivities: soft_polar_mode"], "values": {"gap, in eV": {"r²SCAN": 1.71, "TASK": 2.74, "HSE06": 2.76, "HISS": 3.72, "DD-PBE0": 3.79, "DD-RSH-CAM": 4.48, "G₀W₀ on r²SCAN": 3.24}, "valence edge against a reference at the O atoms, in eV": {"r²SCAN": -10.22, "TASK": -10.74, "HSE06": -10.97, "HISS": -11.99, "DD-PBE0": -11.62, "DD-RSH-CAM": -12.31}, "conduction edge against a reference at the O atoms, in eV": {"r²SCAN": -8.51, "TASK": -7.99, "HSE06": -8.21, "HISS": -8.27, "DD-PBE0": -7.83, "DD-RSH-CAM": -7.83}, "electron's effective mass, in m₀": {"r²SCAN": 0.247, "TASK": 0.299, "HSE06": 0.266}, "optical permittivity ε∞": {"r²SCAN": 3.9, "DD-PBE0": 3.57}, "ions' part of the static permittivity": {"r²SCAN": 9.3}, "density, in g/cm³": {"r²SCAN": 5.89}, "mean In–O bond, in Å": {"r²SCAN": 2.176}, "mean Ga–O bond, in Å": {"r²SCAN": 1.923}, "mean number of bonds of In": {"r²SCAN": 5.46}, "mean number of bonds of Ga": {"r²SCAN": 4.71}, "mean number of bonds of O": {"r²SCAN": 3.31}}, "ageing_in_r²SCAN": {"trials": 692, "of_which_lowered_the_cell": 2, "lower_forms_taken": 2, "each_cell's_fall_in_energy_eV": [0.31], "like_trials_afterwards_at_random_sites": 24, "falls_of_over_0.04_eV_in_those": []}, "note_on_the_runs": "A run of the ageing, or of its test, holds dozens to hundreds of relaxations, of which only the longest gives the steps and atoms below. A figure in a warning there is one run's.", "run_times": ["anneals by molecular dynamics, and relaxations with a learned potential, and not DFT, 7 runs (180 atoms): 150 to 1,109 s each on one shared H100.", "r²SCAN relaxation of the atoms and the volume, in our DFT code, 2 runs (180 atoms): 50 to 53 s each on 16 vCPUs (AMD EPYC).", "r²SCAN relaxations that age the cell, in our DFT code, 3 runs (181 atoms): 291 to 1,216 s each on one H200.", "r²SCAN relaxation of the atoms and the volume, in our DFT code (180 atoms): 14 s on one H200.", "permittivities by perturbation theory, in r²SCAN and then DD-PBE0, in our DFT code (180 atoms): 192 s on one H200.", "single points in r²SCAN, TASK, HSE06, HISS, DD-PBE0, DD-RSH-CAM, with the search for lower states, in our DFT code (180 atoms): 200 s on one H200.", "G₀W₀ on r²SCAN, in our DFT code (180 atoms): 40 s on one H200.", "effective masses by perturbation theory, in r²SCAN, TASK and HSE06, in our DFT code (180 atoms): 26 s on one H200.", "r²SCAN relaxations that test the cell's ageing, in our DFT code (179 atoms): 94 s on one H200."]}